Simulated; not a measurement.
{"formula": "Y2FeAl3", "space_group": "P6_3/mmc", "property": "Bader charges", "method": {"name": "r²SCAN, with Bader's analysis of the density", "program": "our DFT code", "known_error": "In our tests on over 100 crystals, our DFT code's and VASP's mean charges of an element differed by 0.01 e in the median, and by about 0.3 e at most, in perchlorates, where our DFT code's match a calculation with all the electrons."}, "notes": ["A Bader charge is not an oxidation state: in a salt it's usually smaller, and in an alloy it also counts how the atoms share the space.", "Our own script averages the atoms' charges, and gives any maximum of the density on a bond between two like atoms of a non-metal or metalloid to those atoms.", "Electrons between the atoms, as in an electride, count as an atom's unless the density has a maximum there.", "The remaining notes are on the crystal's structure and ground state.", "r²SCAN puts the magnetic metals Cr, Fe and Co too low in energy beside many of their compounds, so one that has been made can seem unstable, most of all where that element is among its competing phases.", "r²SCAN can give a metal moments that are too large, or that the real one lacks, and can choose the wrong order."], "caution": "The crystal's structure or ground state is in some doubt; see the notes after the results.", "values": {"mean_charges_e": {"Y": 1.43, "Fe": -1.21, "Al": -0.55}, "mean_basin_volumes_Å3": {"Y": 16.7, "Fe": 21.8, "Al": 20.5}}, "structure": {"cell": {"a": 5.551, "c": 8.736}, "sites": [["Y", "4f", "1/3", "2/3", 0.0598], ["Fe", "2a", 0, 0, 0], ["Al", "6h", 0.8358, 0.6716, 0.25]], "relaxed_in": "r²SCAN", "starting_structure": "a calculated one from the Alexandria database"}, "ground_state": {"method": "r²SCAN", "program": "our DFT code", "energy_above_hull_meV_per_atom": 12, "magnetic_order": "antiferromagnetic"}, "notes_on_the_results": {"notes": ["The remaining notes are on the crystal's structure and ground state.", "A non-collinear magnetic order, of which none was calculated, is likely to be lower."]}, "run_times": {"this_property": ["Our DFT code, r²SCAN single point with Bader charges (24 atoms, 192 k-points, spin-polarised): 89 s on 16 vCPUs (AMD EPYC)."]}}